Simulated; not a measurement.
{"formula": "IrCu2Zn8", "space_group": "Immm", "property": "optical response and colour of a metal", "method": {"name": "r²SCAN", "program": "dft", "known_error": "In our tests on 21 metals, its reflectance near 633 nm missed the measured one by 4 percentage points in the median, but by 19 to 28 in copper, TiN and AuAl₂, and in an earlier test by 38 in VN."}, "notes": ["The spectrum is that of independent particles, without local fields or spin–orbit coupling. The free electrons' damping isn't calculated, but taken as 0.1 eV. The transitions between bands are smeared by 0.1 eV, and their lifetimes, which would smooth peaks and dips, are left out.", "A reflectance is a flat surface's at normal incidence, and the colour is that of its mirror reflection in daylight. They and ε are means over polarisations. The film is free-standing and has that mean ε, and the sunlight is AM1.5G. The sphere is far smaller than the wavelength, and a value for a range is a mean over photon energy.", "The lowest plasmon is taken as the first energy at which ε₁ rises through zero with an ε₂ under 2, or under 5 if that zero is sharp. The strongest peak of energy loss can lie far higher. Over 8 eV ε₁ often grazes zero, so the plasmon can be many eV wide, and another zero could have counted. Its energy hasn't been tested against measurement."], "values": {"unscreened_plasma_energy_of_free_electrons_eV": 5.77, "least_unscreened_plasma_energy_over_polarisations_eV": 4.49, "polarisation_of_plasmon_and_onset": "along a", "lowest_plasmon_eV": 13.89, "interband_onset_eV": null, "reflectance_percent": {"450 nm": 55, "550 nm": 58, "633 nm": 67, "650 nm": 67}, "permittivity_at_633_nm": {"ε1": -11, "ε2": 18}, "interband_ε2": {"0.5 eV": 43, "0.75 eV": 34, "1 eV": 50, "1.25 eV": 42, "1.5 eV": 31, "2 eV": 17, "3 eV": 14, "5 eV": 7.1}, "plasmonic_quality_−ε1/ε2_at_633_nm": 0.61, "colour_CIELAB": {"L*": 82, "a*": 4, "b*": 4, "C*": 6}, "sunlight_absorbed_by_an_opaque_piece_percent": 33, "daylight_through_a_10_nm_film_percent": 25, "width_of_hyperbolic_range_eV": 0.0, "absorption_of_a_small_sphere_in_water_um2_per_um3": {"400 to 700 nm": 16, "700 to 1350 nm": 3.5}, "mean_interband_ε2_from_800_to_2500_nm": 40}, "structure": {"cell": {"a": 4.013, "b": 6.59, "c": 11.365}, "sites": [["Ir", "2a", 0, 0, 0], ["Cu", "4i", 0, 0, 0.2995], ["Zn", "4h", 0, 0.2012, 0.5], ["Zn", "4j", 0.5, 0, 0.154], ["Zn", "8l", 0, 0.2905, 0.1502]], "relaxed_in": "r²SCAN", "starting_structure": "a calculated one from the Alexandria database"}, "ground_state": {"method": "r²SCAN", "program": "dft", "energy_above_hull_meV_per_atom": 40, "magnetic_order": "none"}, "notes_on_the_results": {"notes": ["The free electrons' plasma energy is 5.77 eV (6.6 along a, 6.0 along b and 4.5 along c). The plasmon is given for light polarised along a, where the crystal conducts best. With the transitions between bands, the lowest plasmon lies at 13.89 eV, where that polarisation's ε₁ rises through zero and ε₂, with the free electrons' part, is 1.0.", "Up to 8 eV, the mean ε₂ of the transitions between bands has a local peak of 51 at 1.1 eV. For light polarised along a, the ε₂ of the transitions between bands is already over 1 at 0.3 eV, the lowest energy that is looked at, so no onset is given. A clear window, in which it stays under 1 just above the plasmon, is looked for only where the plasmon lies under 5 eV.", "At 633 nm, depending on the polarisation, it reflects 67% along a, 68% along b and 66% along c, a contrast of 2 points.", "The absorption of a small sphere of it in water has no strong, clear peak between 0.5 and 5 eV, but rises to 74 μm² per μm³ by 5 eV. The sphere's plasmon needs ε₁ near −3.5 and a small ε₂.", "From 0.68 eV to 1.10 eV, ε₁ is negative for one polarisation and positive for another. But to count as hyperbolic it has to be larger in size than ε₂ in both, and no such range is 0.05 eV wide. Within that stretch it comes nearest at 0.86 eV, where ε is −39 + 46i along a, −14 + 38i along b and 16 + 53i along c."]}, "run_times": {"this_property": ["r²SCAN single point with independent-particle optics (11 atoms, 384 k-points, 131 bands, k·p interpolation between the k-points): 2.3 min on 4 vCPUs (AMD EPYC)."]}}